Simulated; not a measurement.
{"formula": "Cs2Sb2Se5", "space_group": "P-1", "property": "electric field gradients and quadrupole couplings", "method": {"name": "r²SCAN+rVV10", "program": "dft", "known_error": "In our tests on 74 crystals, 83 quadrupole couplings of various elements lay typically 10% from the measured ones, and within 25% four times in five, though small ones can be far off."}, "notes": ["The gradients are for atoms at rest. Vzz is the tensor's principal value of largest size. A coupling is the size of eQVzz/h, for the isotope's tabulated quadrupole moment Q (Stone, IAEA, INDC(NDS)-0833, 2021). A site's number counts its element's sites in the structure's order.", "Spin–orbit coupling is left out, which can move the gradients at and beside Sb. In our tests it moved some heavy elements' by next to nothing, and Bi's in Bi₂Se₃ by over half.", "The remaining notes are on the crystal's structure and ground state.", "Without spin–orbit coupling, a narrow gap in r²SCAN+rVV10 of a compound of Sb, Te, Hg or Tl can be too wide as well as too narrow."], "caution": "Some of these results are doubtful; see the notes after them.", "structure": {"cell": {"a": 6.247, "b": 7.302, "c": 7.735, "alpha": 72.4, "beta": 71.15, "gamma": 85.97}, "sites": [["Cs", "2i", 0.4137, 0.1858, 0.1718], ["Sb", "2i", 0.1159, 0.3022, 0.6744], ["Se", "1a", 0, 0, 0], ["Se", "2i", 0.1002, 0.5743, 0.8329], ["Se", "2i", 0.2807, 0.6609, 0.3614]], "relaxed_in": "r²SCAN+rVV10", "starting_structure": "a calculated one from the Alexandria database"}, "values": {"sites": {"Cs": {"Vzz_1e21_V_per_m2": -6.9, "asymmetry": 0.86, "isotope": "133Cs", "quadrupole_coupling_size_MHz": 0.572, "highest_NQR_line_MHz": 0.113}, "Sb": {"Vzz_1e21_V_per_m2": -19.6, "asymmetry": 0.44, "Vzz_axis": "at 44° to its shortest bond (to Se)", "isotope": "121Sb", "quadrupole_coupling_size_MHz": 258, "highest_NQR_line_MHz": 74.7}, "Se1": {"Vzz_1e21_V_per_m2": 37.3, "asymmetry": 0.07}, "Se2": {"Vzz_1e21_V_per_m2": -50.5, "asymmetry": 0.76}, "Se3": {"Vzz_1e21_V_per_m2": 25.6, "asymmetry": 0.83}}}, "ground_state": {"method": "r²SCAN+rVV10", "program": "dft", "energy_above_hull_meV_per_atom": 74, "magnetic_order": "none"}, "notes_on_the_results": {"notes": ["By Löwdin's projections, Sb's p orbital along the axis of Vzz holds 0.98 electrons, and the two across it 0.80 each on average. These counts move charge from anions to cations, so they compare only between sites with like neighbours, and to about 0.03 electron. In our tests an imbalance of under 0.2 electron followed the gradient poorly.", "Where the asymmetry is near 1, Vzz's sign and axis say little."]}, "run_times": {"this_property": ["r²SCAN+rVV10 single point with electric field gradients (9 atoms, 150 k-points): 20 s on 16 vCPUs (Intel Xeon).", "r²SCAN+rVV10 single point (9 atoms, 150 k-points): 32 s on 16 vCPUs (Intel Xeon).", "Together these used 14 vCPU-minutes."]}}